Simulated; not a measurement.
{"formula": "Mg5Ag6Ge", "space_group": "Immm", "property": "relaxed structure and formation energy", "method": {"name": "r²SCAN", "program": "dft", "known_error": "On alloys and other crystals with few anions or none in our tests, it missed measured formation enthalpies by 0.05 eV per atom and volumes by 1.5% on average. Its competing phases and elements may have used any of our builds. Put on one zero, their energies agreed within 0.13 meV per atom in nine of ten, but about one magnetic run in fifty ended in another state."}, "notes": ["A learned potential took the relaxation's first steps, and DFT finished it. No distortion of lower symmetry was looked for, except any that an order of spins or orbitals brings, so the crystal may be unstable against one.", "The hull is built from a list of measured and predicted phases of these elements, in the same method. Most of those were relaxed by a learned potential and then loosely by DFT, which in a few left the potential's cell as it was.", "In our tests the cohesive energies of 22 transition metals missed by 0.4 eV per atom on average, and a compound carries its elements' errors in proportion.", "The states at the Fermi level are averaged over about 0.1 eV.", "A label such as Mg1 counts that element's sites, in the structure's order.", "The formation energy is relative to hcp Mg, fcc Ag and diamond Ge.", "Our list of phases has no other structure of this formula, so none was compared."], "structure": {"cell": {"a": 4.611, "b": 6.673, "c": 13.941}, "sites": [["Mg", "2a", 0, 0, 0], ["Mg", "4i", 0, 0, 0.3306], ["Mg", "4j", 0.5, 0, 0.1661], ["Ag", "4h", 0, 0.2476, 0.5], ["Ag", "8l", 0, 0.2514, 0.1664], ["Ge", "2d", 0.5, 0, 0.5]], "relaxed_in": "r²SCAN", "before_relaxation": {"source": "a calculated one from the Alexandria database", "space_group": "Immm", "cell": {"a": 4.588, "b": 6.954, "c": 13.828}, "sites": [["Mg", "2a", 0, 0, 0], ["Mg", "4i", 0, 0, 0.3354], ["Mg", "4j", 0.5, 0, 0.1673], ["Ag", "4h", 0, 0.2556, 0.5], ["Ag", "8l", 0, 0.2476, 0.1677], ["Ge", "2d", 0.5, 0, 0.5]]}}, "values": {"formation_energy_eV_per_atom": -0.131, "energy_above_hull_meV_per_atom": 75, "cohesive_energy_eV_per_atom": 2.6, "band_gap_eV": 0.0, "states_at_fermi_level_per_eV_per_atom": 0.25, "unenhanced_sommerfeld_coefficient_mJ_per_K2_per_mol_of_atoms": 0.58, "density_g_per_cm3": 6.51, "volume_Å3_per_atom": 17.87, "magnetic_order": "none", "dimensions_of_bonding": 3, "is_polar": false, "nearest_neighbours_Å": {"Ag–Ge": 2.84, "Mg–Ag": 2.84}, "neighbours": {"Mg1": "8 Ag at 2.86 Å, 4 Mg at 3.27 Å and 2 Ge at 3.34 Å", "Mg2": "8 Ag (6 at 2.84 and 2 at 2.88 Å), 4 Mg (2 at 3.25 and 2 at 3.34 Å) and 2 Ge at 3.30 Å", "Mg3": "8 Ag (4 at 2.85 and 4 at 2.86 Å) and 6 Mg (2 at 3.25, 2 at 3.27 and 2 at 3.34 Å)", "Ag1": "2 Ge at 2.84 Å, 6 Mg (4 at 2.86 and 2 at 2.88 Å) and 6 Ag (4 at 3.27, 1 at 3.30 and 1 at 3.37 Å)", "Ag2": "7 Mg (3 at 2.84, 2 at 2.85 and 2 at 2.86 Å), 1 Ge at 2.85 Å and 6 Ag at 3.27 to 3.36 Å", "Ge": "8 Ag (4 at 2.84 and 4 at 2.85 Å) and 6 Mg (4 at 3.30 and 2 at 3.34 Å)"}, "lowest_mixture_of_other_formulas": [{"formula": "MgAg3", "space_group": "Cmcm", "share_of_atoms": 0.5, "formation_energy_eV_per_atom": -0.13, "structure_is_by_analogy": true}, {"formula": "Mg2Ge", "space_group": "Fm-3m", "share_of_atoms": 0.25, "formation_energy_eV_per_atom": -0.351, "structure_is_from": "the Materials Project"}, {"formula": "MgAg", "space_group": "Pm-3m", "share_of_atoms": 0.25, "formation_energy_eV_per_atom": -0.211, "structure_is_from": "the Materials Project"}], "energy_above_that_mixture_meV_per_atom": 75}, "notes_on_the_results": {"notes": ["No lower state came from starting with parallel spins."]}, "run_times": {"relaxation_and_ground_state": ["The learned potential PET-MAD, first guess at the structure, which DFT may not use (12 atoms): 12 s on 4 vCPUs (AMD EPYC).", "r²SCAN single point, 4 runs (12 atoms): from 14 s (144 k-points, light settings) to 28 s (144 k-points, spin-polarised, light settings) on 4 vCPUs, summing to 76 s.", "r²SCAN single point (12 atoms, 432 k-points): 6 s on 16 vCPUs (AMD EPYC).", "r²SCAN relaxation (12 atoms, 200 k-points, 6 steps): 13 s on 16 vCPUs (AMD EPYC).", "r²SCAN single point with band energies (12 atoms, 192 k-points, bands at 175 k-points): 13 s on 16 vCPUs (AMD EPYC).", "Together these used 14 vCPU-minutes."]}}